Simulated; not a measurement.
{"formula": "Ca5LaIn3", "space_group": "P6_3/mcm", "property": "Bader charges", "method": {"name": "r²SCAN, with Bader's analysis of the density", "program": "our DFT code", "known_error": "In our tests on over 100 crystals, our DFT code's and VASP's mean charges of an element differed by 0.01 e in the median, and by about 0.3 e at most, in perchlorates, where our DFT code's match a calculation with all the electrons."}, "notes": ["Sites are numbered by element in the order of the structure's list, and are given only where an element's atoms differ by 0.05 e or more.", "A Bader charge is not an oxidation state: in a salt it's usually smaller, and in an alloy it also counts how the atoms share the space.", "Our own script averages the atoms' charges, and gives any maximum of the density on a bond between two like atoms of a non-metal or metalloid to those atoms.", "Electrons between the atoms, as in an electride, count as an atom's unless the density has a maximum there.", "The remaining notes are on the crystal's structure and ground state.", "r²SCAN can give a metal moments that are too large, or that the real one lacks, and can choose the wrong order."], "structure": {"cell": {"a": 9.578, "c": 7.263}, "sites": [["Ca", "4d", "1/3", "2/3", 0], ["Ca", "6g", 0.3418, 0, 0.25], ["La", "2b", 0, 0, 0], ["In", "6g", 0.6746, 0, 0.25]], "relaxed_in": "r²SCAN", "starting_structure": "a calculated one from the Alexandria database"}, "values": {"mean_charges_e": {"Ca": 1.23, "La": 0.99, "In": -2.39}, "charges_of_unlike_sites_e": {"Ca1": 1.2, "Ca2": 1.25}, "mean_basin_volumes_Å3": {"Ca": 17.7, "La": 29.8, "In": 56.7}}, "ground_state": {"method": "r²SCAN", "program": "our DFT code", "energy_above_hull_meV_per_atom": 60, "magnetic_order": "ferromagnetic"}, "run_times": {"this_property": ["Our DFT code, r²SCAN single point with Bader charges (18 atoms, 189 k-points, spin-polarised): 65 s on 16 vCPUs (Intel Xeon)."]}}